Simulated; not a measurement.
{"formula": "ScCu", "space_group": "Pm-3m", "property": "barrier to an atom's migration", "of": {"atom": "Cu", "mechanism": "interstitial", "path": "the easiest"}, "method": {"name": "r²SCAN in a supercell, on paths from nudged elastic bands in the learned potential PET-MAD", "program": "The DFT code, with UPET 0.3.1 and ASE 3.30 for the paths"}, "notes": ["The barrier is the least energy, above the lowest form of one isolated interstitial, at which the hops that were found join into an endless path. The energy to make the interstitial, its binding to other defects, and zero-point motion are left out.", "The supercell has 54 atoms and repeats every 9.7 Å, with the crystal's lattice held. The interstitial is neutral, since the crystal is a metal.", "The potential's own figures and the hops' lengths come from structures that the learned potential PET-MAD relaxed and DFT didn't. The potential was trained on r²SCAN.", "The search follows a limited number of forms and hops, and can miss a lower path.", "Fixed settings of the search for hops, unless a run says otherwise: BFGS relaxes the defect's forms to 0.015 eV/Å or for 150 steps, whichever comes first. Each hop is first relaxed halfway along, in up to 5 of the roomiest ways past the atoms in between. Only hops that may bear on a barrier, and a few more, get a band, by one of those ways. Another way gets one only if its middle lies below that band's top, so a lower way can be missed. A band starts with 5 to 9 images between its ends, and has springs of 1 eV/Å² and the improved tangent. FIRE moves it to 0.3 eV/Å or for 25 steps, and then, with its top image climbing and looser limits for the others, to 0.04 eV/Å or for 80 steps. A band that passes a resting place is split there. A top image that hasn't settled is then moved on its own, by BFGS. A hop is given up if its ends relax to other places, if over 0.12 eV/Å is left on its top image, or if an atom jumps over 2.2 Å between images. In a larger cell BFGS relaxes each form and saddle to 0.01 eV/Å or for 110 steps, with a saddle kept from moving along its unstable mode, or along its band if none is found. It counts as lost there if its fastest atom's distance to one of its 4 nearest neighbours changes by over 0.3 Å. Any band still running 120 minutes into the search is stopped, and so is any relaxation at 180 minutes.", "Fixed settings of the denser bands in PET-MAD: up to 12 hops that still have no saddle, and may decide the easiest path or the barrier that was asked for, get such bands from two starts, and keep the lower. Those have 7 to 35 images between their ends, whatever number the run has set, and springs of 5 eV/Å². FIRE moves them whole for up to 250 steps, and only then do their top images climb, by BFGS. They are given up 220 minutes into the search, and in this potential the search's other two limits on time are 180 minutes longer than usual.", "Fixed settings of DFT's correction of a hop: it takes up to 10 quasi-Newton steps, which start from the potential's force constants and move no atom over 0.2 Å. They end once the next is predicted to change the energy by under 0.02 eV, or 0.06 after the last that is allowed, and that change is added. A saddle whose first forces reach 0.15 eV/Å (rms) is also tested by a step off it, if any step is left."], "caution": "Some of these results are doubtful; see the notes after them.", "values": {"barrier_eV": 0.4, "path_crosses_the_crystal": "in all three directions", "hops_calculated_in_DFT": [{"between": "form A and form B", "atoms_move_by_Å": [1.18, 1.07], "saddle_above_the_lowest_form_eV": 0.4}], "energy_above_the_lowest_form_eV": {"form A": 0.0, "form B": 0.4}, "by_the_learned_potential_alone": {"barrier_without_size_correction_eV": 0.53, "energies_along_the_limiting_hop_without_size_correction_eV": [0.0, 0.06, 0.24, 0.45, 0.53, 0.52, 0.51], "limiting_hop_bows_by_Å": 0.2}}, "structure": {"cell": {"a": 3.236}, "sites": [["Sc", "1a", 0, 0, 0], ["Cu", "1b", 0.5, 0.5, 0.5]], "relaxed_in": "r²SCAN", "starting_structure": "a measured one from the Crystallography Open Database"}, "ground_state": {"method": "r²SCAN", "program": "dft", "energy_above_hull_meV_per_atom": 0, "magnetic_order": "none"}, "notes_on_the_results": {"notes": ["As the potential relaxes it in this supercell, without DFT, the interstitial can rest in several forms. Form A is a pair of Cu atoms 2.16 Å apart, in place of one on a site of Cu. Form B, which is 0.52 eV higher, is at (0.00, 0.50, 0.50), with 2 Cu at 2.19 Å and 4 Sc at 2.46 to 2.51 Å.", "The limiting hop runs uphill nearly all the way, so the barrier is the interstitial's own energy at its upper end, from which it has next to no barrier against falling back. For the other form, DFT's energy is that of a structure which the potential relaxed and DFT didn't, since DFT's forces on it were already small.", "The barrier isn't corrected for the strain between the defect and its periodic copies, which is often worth 0.1 eV. The potential's correction, from a cell of 216 atoms (16.8 Å), wasn't applied, since its energies shift there against each other by up to 0.53 eV, which is more than strain would explain, so the cell's size may matter more than usual.", "Where the potential has the limiting hop's saddle, the Cu that moves farthest has 2 Cu at 2.21 Å and 4 Sc at 2.45 to 2.56 Å (of the other atoms the nearest is Cu, at 3.44 Å).", "On the potential's interstitial and saddle, r²SCAN found forces of 0.07 eV/Å (rms). Relaxing them in r²SCAN moved atoms by up to 0.20 Å. That took 1 step for the interstitial and 2 steps for the saddle.", "Of 7 candidate hops, the potential has a finished band for 4. The search dropped 3 of the 7 beforehand, for lying over about 5 eV halfway or for sliding to another resting place. With no correction for the cell's size, it has the limiting hop's top at 0.53 eV. The lowest hop that this calculation left to the potential is one from form A to form A, in which the interstitial only turns in place, 2 atoms moving by 1.09 and 1.07 Å, with its top at 0.17 eV.", "In the supercell the potential has 0.53 eV for the saddle that limits its own easiest path, and on the same structures, with no atom moved, a second potential, PET-OMat, has 0.36 eV.", "The remaining notes are on the crystal's structure and ground state.", "Learned potentials relaxed some other structures of this formula and put them higher, and DFT didn't calculate them, so one may still be lower."]}, "run_times": {"this_property": ["The learned potential PET-MAD, relaxations and nudged elastic bands for an interstitial's hops, then single points of the smaller cell in PET-OMat (55 atoms, at least 4 paths, minima and saddles relaxed again with 217 atoms): 9.0 min on 16 vCPUs (AMD EPYC).", "The learned potential PET-MAD, finite-difference Hessian to precondition DFT's steps, 3 runs (55 atoms): 37 to 38 s each on 4 vCPUs (Intel Xeon), summing to 1.9 min.", "r²SCAN single point, 6 runs (55 atoms, 54 k-points): 49 s to 2.6 min each on 16 vCPUs (AMD EPYC), summing to 10 min.", "Together these used 5.3 vCPU-hours."]}}